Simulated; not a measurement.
{"material": "amorphous SiO₂/largely crystalline HfO₂ with an oxide layer of 75% In and 25% Sr", "family": "dipole layers between amorphous silica and largely crystalline hafnia", "design": {"dopant": "In", "codopant": "Sr", "share": 25}, "added_cations_1e14_per_cm2": {"In": 5.44, "Sr": 1.81}, "method": "Learned potentials made this structure. NEP89 quenched the two films, and PET-MAD relaxed them, and then, with every mass set to 25 u, melted the middle of the stack at 5000 K, held it at 3200 K for 4.5 ps, cooled it to 1400 K in 9 ps and then to 100 K, and relaxed it. r²SCAN at 500 eV (PAW, Γ point, dipole correction) then relaxed it for up to 12 steps, towards 0.12 eV/Å. Atoms tagged 0 stayed where the potentials put them, and those tagged 2 moved as one body. The undoped stacks' and crystalline oxides' values were calculated beforehand in the DFT code, with the same PAW files. A threshold shift is the vacuum step of a blank, which is the same stack with a layer of HfO₂, less this stack's.", "check_against_measurements": "This method missed its check: for six elements, differences between mean shifts were 0.32 V off, where 0.25 was allowed and predicting no change gives 0.44. That supports a large change's direction, and not its size. The other quantities are unchecked. No measured shift was compared for In. Measured with Sr alone, in other stacks: the most negative of five caps of unknown dose (Kirsch et al., Applied Physics Letters, 2008), whose shifts were 0.25 to 0.6 V in size (Sivasubramani et al., VLSI Symposium 2007).", "limits": "There is no silicon channel, gate metal or fixed charge, and the layer was put at the interface by hand. The potentials have no explicit long-range electrostatics. PET-MAD's energies favour large dipoles more than r²SCAN's do, so it probably exaggerates differences between layers. The slab's free faces can set its gap. The melt's height is fixed by an assumed volume for each oxide, which the added thickness mostly repeats.", "note": "This is one small glass. Its step scatters from glass to glass by 0.6 to 1.2 V, depending on the layer, so only the mean of many is a prediction. A state's shares are as the DFT code divides it among the atoms, and another division would give other shares.", "zero_of_the_shifts": "The blank only adds HfO₂ to HfO₂, which should shift nothing, yet its vacuum step lies 0.26 ± 0.05 V from that of the stack with no layer, for an unknown cause. So the zero of these shifts is unsure by about that much, and those from the blank were mostly more negative than the measured ones.", "threshold_shift_of_all_cells_V": {"mean": -0.549, "standard_error": 0.076, "cells": 127, "mean_from_the_stack_with_no_layer": -0.278}, "r2SCAN": {"vacuum_step_hafnia_less_silica_eV": 0.66, "slab_gap_eV": 2.103, "highest_filled_state_shares": {"O": 0.96, "Si": 0.0, "Hf": 0.04, "In": 0.0, "Sr": 0.0}, "lowest_empty_state_shares": {"O": 0.57, "Si": 0.06, "Hf": 0.02, "In": 0.34, "Sr": 0.01}, "threshold_shift_V": -2.245, "largest_force_left_eV_per_angstrom": 0.084, "dopants": {"In": {"effective_coordination_number": 4.85, "oxygen_bond_angstrom": 2.122, "share_of_its_oxygens_on_Si": 0.48, "share_of_its_oxygens_on_Hf": 0.63}, "Sr": {"effective_coordination_number": 5.66, "oxygen_bond_angstrom": 2.547, "share_of_its_oxygens_on_Si": 0.5, "share_of_its_oxygens_on_Hf": 0.67}}, "Si_O_Si_bridges": 41, "oxygens_on_one_Si": 14, "O_O_bonds": 0}, "structure_from_the_learned_potentials": {"cell_angstrom": [10.5, 10.5, 29.0], "elements": "O O Si O O O O Si O O O Si O O O Si O Si Si O O O O O O O Si O Si Si O O O Si O O Si O Si O Si O O O O Si O O Si O Si O O O O Si O O Si O O Si Si O O Si Si O Si Si O O O Hf O Hf O Hf Hf Hf Hf Hf O O O O O Hf O O O O O O O Hf O Hf O Hf O Hf O O Hf O Hf O Hf O O O Hf O O O O Hf O O O O O Hf O Hf Hf O O O Hf O Hf O O O O Hf O Hf O O O O In O In O O In Sr O In O O In O In O Sr O O O", "tags": "0111011001111001111101001101100101010000011001100000110001111011000011011112221212222212111212112221222111221211112221221212112112111111222221211111111111111111111", "positions_angstrom": [[8.967, 6.445, 8.343], [10.251, 0.233, 13.147], [2.408, 3.189, 11.747], [4.993, 6.715, 9.92], [9.405, 0.626, 8.229], [7.344, 4.672, 11.938], [9.439, 4.903, 10.555], [9.169, 3.607, 6.474], [5.308, 5.463, 5.516], [5.906, 6.821, 12.365], [7.612, 9.517, 12.603], [6.106, 7.37, 10.875], [0.955, 8.217, 11.696], [7.286, 8.563, 8.107], [1.901, 3.538, 7.756], [0.816, 0.814, 12.059], [7.912, 0.155, 10.278], [2.044, 4.397, 9.095], [9.402, 10.466, 9.673], [2.833, 9.412, 9.894], [4.008, 9.13, 7.596], [3.638, 4.702, 9.297], [6.119, 5.39, 7.948], [0.86, 5.498, 9.016], [3.462, 8.19, 12.345], [7.966, 2.099, 12.218], [3.455, 10.267, 8.591], [5.995, 2.879, 10.479], [2.349, 9.012, 11.426], [6.698, 5.622, 6.396], [3.082, 10.198, 5.434], [0.062, 0.604, 10.612], [2.336, 0.606, 7.768], [6.8, 10.111, 11.304], [7.866, 4.524, 6.049], [1.25, 2.312, 12.503], [9.377, 0.523, 6.602], [7.292, 7.122, 6.04], [1.704, 3.716, 6.153], [3.676, 7.601, 5.3], [1.979, 0.696, 6.173], [2.181, 10.473, 12.13], [5.854, 8.953, 10.726], [3.804, 6.419, 7.48], [4.608, 0.813, 9.114], [5.874, 3.114, 14.771], [5.651, 0.698, 11.64], [8.884, 2.026, 6.15], [8.414, 7.812, 9.017], [9.402, 3.874, 8.059], [4.685, 5.792, 8.671], [0.396, 0.261, 6.025], [1.62, 3.597, 10.412], [5.649, 3.216, 13.101], [2.661, 4.949, 5.591], [9.754, 5.168, 8.964], [0.123, 4.007, 5.792], [9.214, 6.729, 12.514], [6.822, 3.139, 11.876], [4.547, 9.501, 14.482], [7.628, 7.218, 10.32], [7.172, 8.71, 6.473], [8.89, 5.218, 12.071], [3.6, 2.226, 11.245], [8.358, 9.813, 6.104], [4.127, 9.036, 5.979], [3.829, 6.07, 5.897], [2.122, 2.226, 5.597], [3.625, 8.273, 14.003], [4.907, 1.636, 10.526], [5.762, 9.239, 5.807], [9.577, 8.842, 9.496], [7.672, 5.614, 16.684], [7.64, 5.509, 18.83], [2.086, 6.524, 18.691], [3.837, 9.539, 22.165], [0.335, 5.658, 23.645], [2.084, 1.702, 23.268], [2.008, 8.472, 19.137], [7.332, 4.295, 22.175], [5.979, 8.798, 18.879], [2.085, 6.955, 23.273], [9.075, 5.705, 21.693], [7.337, 8.103, 23.7], [9.073, 0.454, 21.682], [0.335, 8.1, 23.696], [8.917, 0.833, 17.744], [0.334, 4.292, 22.17], [3.887, 1.912, 19.174], [0.344, 9.231, 20.015], [1.254, 0.852, 16.124], [5.588, 8.424, 21.884], [9.443, 6.36, 18.513], [2.084, 5.704, 21.69], [5.74, 10.319, 17.554], [2.078, 2.637, 19.711], [7.332, 2.85, 23.697], [7.334, 9.541, 22.165], [9.081, 3.178, 21.881], [9.114, 4.344, 15.56], [9.084, 8.425, 21.881], [0.333, 9.54, 22.166], [7.329, 0.408, 23.639], [7.234, 4.052, 20.067], [8.985, 7.475, 16.497], [6.533, 2.574, 17.949], [9.08, 1.704, 23.267], [5.583, 3.178, 21.884], [0.566, 5.15, 18.324], [5.586, 5.707, 21.691], [6.572, 6.962, 19.546], [4.955, 7.486, 17.521], [7.015, 1.087, 16.844], [10.356, 5.905, 15.935], [3.836, 0.405, 23.638], [2.086, 3.175, 21.878], [0.335, 2.848, 23.69], [9.18, 9.721, 18.962], [5.582, 0.455, 21.68], [3.835, 8.099, 23.695], [7.422, 9.68, 19.989], [2.085, 8.425, 21.881], [9.569, 3.832, 17.517], [5.586, 6.954, 23.278], [2.111, 8.264, 14.556], [5.706, 6.287, 16.206], [5.582, 1.701, 23.268], [7.735, 0.292, 15.099], [2.49, 9.303, 17.503], [0.326, 0.407, 23.638], [5.439, 3.243, 19.403], [0.827, 1.294, 19.058], [0.159, 2.009, 17.287], [10.342, 8.668, 17.525], [5.529, 4.985, 18.151], [3.753, 4.344, 20.034], [7.331, 5.658, 23.655], [9.083, 6.955, 23.277], [3.831, 2.847, 23.697], [3.835, 4.291, 22.172], [2.082, 0.452, 21.685], [7.836, 8.605, 17.771], [3.834, 5.657, 23.647], [3.976, 8.494, 19.822], [4.313, 6.29, 19.412], [7.079, 7.55, 15.357], [1.025, 9.353, 15.915], [7.464, 3.143, 15.081], [4.289, 6.85, 14.562], [4.723, 5.34, 13.084], [3.574, 0.866, 16.906], [1.696, 3.409, 17.777], [8.874, 1.599, 13.944], [5.194, 4.553, 15.126], [2.869, 4.483, 12.641], [9.652, 8.7, 12.764], [9.996, 2.582, 15.343], [6.552, 9.267, 14.4], [5.353, 1.817, 15.521], [0.987, 6.213, 13.616], [9.529, 4.468, 13.413], [0.612, 4.176, 20.006], [9.805, 8.44, 14.87]]}, "structure_after_r2SCAN": {"cell_angstrom": [10.5, 10.5, 29.0], "elements": "O O Si O O O O Si O O O Si O O O Si O Si Si O O O O O O O Si O Si Si O O O Si O O Si O Si O Si O O O O Si O O Si O Si O O O O Si O O Si O O Si Si O O Si Si O Si Si O O O Hf O Hf O Hf Hf Hf Hf Hf O O O O O Hf O O O O O O O Hf O Hf O Hf O Hf O O Hf O Hf O Hf O O O Hf O O O O Hf O O O O O Hf O Hf Hf O O O Hf O Hf O O O O Hf O Hf O O O O In O In O O In Sr O In O O In O In O Sr O O O", "tags": "0111011001111001111101001101100101010000011001100000110001111011000011011112221212222212111212112221222111221211112221221212112112111111222221211111111111111111111", "positions_angstrom": [[8.967, 6.445, 8.343], [10.193, 0.251, 13.08], [2.378, 3.179, 11.72], [4.99, 6.711, 9.916], [9.405, 0.626, 8.229], [7.283, 4.748, 11.793], [9.434, 4.887, 10.528], [9.169, 3.607, 6.474], [5.308, 5.463, 5.516], [5.886, 6.895, 12.355], [7.555, 9.504, 12.533], [6.084, 7.417, 10.859], [0.881, 8.237, 11.603], [7.286, 8.563, 8.107], [1.901, 3.538, 7.756], [0.801, 0.808, 12.036], [7.9, 0.16, 10.24], [2.037, 4.393, 9.095], [9.397, 10.469, 9.667], [2.798, 9.419, 9.854], [4.008, 9.13, 7.596], [3.626, 4.711, 9.296], [6.119, 5.39, 7.948], [0.86, 5.498, 9.016], [3.392, 8.138, 12.246], [7.95, 2.183, 12.066], [3.455, 10.267, 8.591], [5.952, 2.9, 10.366], [2.289, 9.001, 11.368], [6.698, 5.622, 6.396], [3.082, 10.198, 5.434], [0.07, 0.617, 10.572], [2.336, 0.606, 7.768], [6.769, 10.129, 11.25], [7.866, 4.524, 6.049], [1.239, 2.301, 12.489], [9.377, 0.523, 6.602], [7.292, 7.122, 6.04], [1.704, 3.716, 6.153], [3.676, 7.601, 5.3], [1.979, 0.696, 6.173], [2.153, 10.451, 12.109], [5.81, 8.99, 10.643], [3.804, 6.419, 7.48], [4.608, 0.813, 9.114], [5.807, 3.154, 14.617], [5.647, 0.731, 11.613], [8.884, 2.026, 6.15], [8.414, 7.812, 9.017], [9.402, 3.874, 8.059], [4.685, 5.792, 8.671], [0.396, 0.261, 6.025], [1.592, 3.551, 10.373], [5.607, 3.281, 12.948], [2.661, 4.949, 5.591], [9.754, 5.168, 8.964], [0.123, 4.007, 5.792], [9.18, 6.75, 12.438], [6.788, 3.206, 11.748], [4.451, 9.534, 14.336], [7.607, 7.251, 10.311], [7.172, 8.71, 6.473], [8.838, 5.246, 12.009], [3.574, 2.219, 11.221], [8.358, 9.813, 6.104], [4.127, 9.036, 5.979], [3.829, 6.07, 5.897], [2.122, 2.226, 5.597], [3.539, 8.288, 13.907], [4.887, 1.655, 10.504], [5.762, 9.239, 5.807], [9.573, 8.845, 9.483], [7.61, 5.677, 16.536], [7.599, 5.598, 18.67], [2.03, 6.61, 18.448], [3.746, 9.674, 21.92], [0.244, 5.792, 23.4], [1.993, 1.837, 23.023], [1.922, 8.547, 18.942], [7.241, 4.43, 21.93], [5.882, 8.892, 18.697], [1.994, 7.089, 23.028], [8.984, 5.84, 21.448], [7.246, 8.237, 23.454], [8.982, 0.589, 21.437], [0.244, 8.235, 23.45], [8.847, 0.914, 17.57], [0.244, 4.426, 21.925], [3.804, 1.998, 18.966], [0.27, 9.339, 19.803], [1.183, 0.936, 15.93], [5.497, 8.559, 21.639], [9.396, 6.449, 18.318], [1.993, 5.839, 21.444], [5.657, 10.355, 17.308], [2.008, 2.726, 19.516], [7.241, 2.984, 23.452], [7.243, 9.675, 21.92], [8.99, 3.313, 21.636], [9.023, 4.406, 15.467], [8.993, 8.559, 21.636], [0.243, 9.674, 21.921], [7.238, 0.542, 23.394], [7.162, 4.115, 19.84], [8.912, 7.545, 16.378], [6.392, 2.639, 17.72], [8.989, 1.839, 23.022], [5.492, 3.313, 21.638], [0.526, 5.24, 18.088], [5.495, 5.841, 21.446], [6.52, 7.068, 19.336], [4.871, 7.569, 17.342], [6.957, 1.138, 16.69], [10.323, 5.932, 15.809], [3.745, 0.54, 23.393], [1.995, 3.31, 21.633], [0.244, 2.983, 23.445], [9.094, 9.816, 18.802], [5.491, 0.59, 21.434], [3.744, 8.234, 23.45], [7.305, 9.833, 19.76], [1.994, 8.56, 21.636], [9.48, 3.885, 17.381], [5.495, 7.088, 23.033], [2.02, 8.297, 14.431], [5.621, 6.319, 16.091], [5.492, 1.835, 23.023], [7.674, 0.374, 14.935], [2.42, 9.39, 17.323], [0.236, 0.542, 23.393], [5.354, 3.326, 19.207], [0.771, 1.377, 18.867], [0.09, 2.079, 17.116], [10.275, 8.752, 17.364], [5.474, 5.078, 17.959], [3.67, 4.434, 19.792], [7.24, 5.793, 23.41], [8.992, 7.09, 23.032], [3.74, 2.982, 23.452], [3.744, 4.426, 21.927], [1.991, 0.587, 21.44], [7.766, 8.697, 17.594], [3.744, 5.792, 23.402], [3.887, 8.625, 19.622], [4.26, 6.398, 19.262], [6.996, 7.59, 15.228], [0.948, 9.436, 15.764], [7.392, 3.214, 14.923], [4.177, 6.866, 14.475], [4.66, 5.402, 12.986], [3.499, 0.956, 16.713], [1.626, 3.494, 17.555], [8.829, 1.68, 13.806], [5.106, 4.577, 14.988], [2.825, 4.496, 12.569], [9.586, 8.723, 12.69], [9.921, 2.654, 15.204], [6.461, 9.333, 14.345], [5.291, 1.828, 15.301], [0.955, 6.212, 13.557], [9.46, 4.477, 13.316], [0.537, 4.281, 19.773], [9.742, 8.482, 14.755]]}, "run_times": ["melt and quench of 2 cells with the learned potential PET-MAD, 64 runs (163 atoms): 2,027 to 4,912 s each on 4 vCPUs (AMD EPYC, Intel Xeon).", "r²SCAN relaxation, 127 runs (163 atoms): 136 to 1,043 s each on 16 vCPUs (AMD EPYC, Intel Xeon).", "HSE06 single point, 4 runs (163 atoms): 420 to 833 s each on 16 vCPUs (AMD EPYC, Intel Xeon)."]}